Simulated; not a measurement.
{"material": "amorphous Si₄₀Al₃₃B₂₇ oxide", "family": "silicate glasses and oxynitrides", "design": {"base": "B", "second": "Si", "second_percent": 40, "third": "Al", "third_percent": 33, "fourth": null, "fourth_percent": 0, "nitrogen": 0}, "nominal_atomic_percent": {"Al": 12.22, "B": 10.0, "O": 62.96, "Si": 14.81}, "method": "One cell of this glass, which learned potentials quenched from the melt and DFT then relaxed. One cell's values scatter about the glass's. Springs kept the hot anions from pairing. So fast a quench leaves more disorder than a real glass has, and the composition may really crystallise or unmix. VASP then calculated the cells in r²SCAN+rVV10 at one k-point, without spin. A cell counts as relaxed if no force is over 0.15 eV/Å. A learned potential proposes how the ions follow a strain or a field, and directions in which it slides are pinned. That can leave one cell's modulus a fifth too high. The moduli are Voigt's averages, an upper bound. Neighbours are counted within 1.32 times the cation's usual distance to its three nearest anions, and their means are over the cations. The mean bond length averages each kind of bond's median. The formation energy is from the elements' crystals and molecules, whose runs had their own cutoff and k-meshes, with no correction. The electrons' responses are plain r²SCAN's. The spectrum is of independent electrons on a finer mesh, with the empty bands raised by HSE06's shift. Tauc's line is fitted where α is 30,000 to 200,000 per cm, and no gap is given where it ends well below the cells' lowest transitions. The index is at 633 nm, from ε∞ in a finite field, with that spectrum's dispersion.", "check_against_measurements": {"summary": "Against measurements on dense films and bulk glasses of oxides and oxynitrides, this method's mean error, and its root-mean-square error in a change, were: density 1% low and 5% (45 cases); Young's modulus 18% low and 21% (29 cases); index 1% high and 3% (34 cases); dielectric constant κ 3% low and 37% (76 cases); Tauc gap 13% low and 23% (31 cases, and 1 with no value). Over amorphous materials of all sorts, they were 1% high and 2% for 50 bond lengths, and 1% high and 13% for 53 coordination numbers. No formation energy or thermal conductivity was compared.", "properties": {"density": {"bar": "met", "least_change_taken_as_resolved": "12%"}, "Young's modulus": {"bar": "missed, with an error in a change of 21% (23% among films), against a bar of 11% and 64% for predicting no change", "least_change_taken_as_resolved": "26%"}, "refractive index": {"bar": "missed, with an error in a change of 4.1% among films, against a bar of 3.5% and 19% for predicting no change", "least_change_taken_as_resolved": "7%"}, "dielectric constant κ": {"bar": "missed, with an error in a change of 37% (45% among films), against a bar of 15% and 90% for predicting no change", "least_change_taken_as_resolved": "57%"}, "Tauc gap": {"bar": "missed, with an error in a change of 23%, against a bar of 9% and 39% for predicting no change", "least_change_taken_as_resolved": "26%"}, "mean bond length": {"bar": "missed, with an error in a change of 2.7% among films, against a bar of 2% and 22% for predicting no change", "least_change_taken_as_resolved": "4%"}, "mean coordination number": {"bar": "missed, with an error in a change of 13% (15% among films), against a bar of 10% and 69% for predicting no change", "least_change_taken_as_resolved": "17%"}}}, "atoms_in_the_cell": {"Al": 12, "B": 10, "O": 63, "Si": 15}, "density_g_per_cm3": 2.563, "youngs_modulus_gpa": 87.407, "mean_coordination": 3.865, "mean_bond_length_angstrom": 1.64, "formation_energy_ev_per_atom": -2.898, "static_dielectric_constant": 5.138, "refractive_index": 1.566, "tauc_gap_ev": 6.551, "bulk_modulus_gpa": 64.793, "shear_modulus_gpa": 34.273, "electronic_dielectric_constant": 2.421, "hse06_gap_between_levels_at_gamma_ev": 5.628, "failures": [], "structure_from_the_learned_potential": {"cubic_cell_side_angstrom": 10.681, "positions_angstrom": {"Al": [[7.624, 9.967, 1.592], [8.15, 1.045, 4.175], [0.292, 9.538, 4.234], [2.112, 5.566, 4.077], [2.046, 7.978, 10.388], [8.061, 4.412, 3.541], [5.73, 4.812, 7.383], [2.633, 8.138, 2.713], [4.513, 9.594, 1.258], [7.308, 7.094, 5.515], [10.499, 7.948, 1.417], [6.314, 7.675, 8.017]], "B": [[3.121, 8.267, 7.988], [0.43, 10.385, 10.454], [0.989, 1.46, 1.39], [6.418, 3.065, 5.079], [6.789, 5.048, 1.185], [2.906, 7.154, 5.765], [10.457, 4.144, 1.943], [5.825, 5.728, 9.73], [4.786, 10.05, 7.942], [0.148, 1.625, 3.865]], "O": [[1.991, 3.279, 6.546], [10.419, 4.015, 0.579], [9.752, 6.743, 2.447], [6.743, 4.919, 2.537], [7.952, 0.595, 2.566], [4.566, 10.354, 5.196], [2.781, 7.425, 4.448], [9.52, 8.431, 9.088], [0.69, 9.073, 0.071], [6.519, 1.699, 9.773], [3.354, 8.038, 6.666], [9.479, 3.87, 2.783], [8.814, 8.612, 0.924], [5.207, 6.771, 9.081], [0.113, 1.469, 6.985], [6.977, 8.533, 9.422], [3.199, 1.489, 3.89], [8.401, 5.984, 4.574], [5.817, 5.65, 0.44], [10.033, 0.504, 4.207], [0.791, 1.778, 2.691], [0.351, 0.148, 9.18], [3.583, 9.706, 2.887], [6.134, 6.407, 6.636], [10.379, 6.765, 7.264], [6.492, 8.434, 4.78], [0.188, 0.505, 0.845], [1.415, 5.054, 8.294], [7.915, 4.583, 0.537], [1.842, 10.137, 4.806], [8.191, 10.583, 10.509], [10.181, 4.088, 6.817], [7.173, 0.244, 5.364], [2.546, 5.839, 6.034], [6.127, 9.213, 1.596], [2.207, 7.652, 8.727], [2.651, 6.326, 2.422], [5.75, 9.348, 7.166], [9.508, 5.091, 9.12], [10.242, 9.553, 6.954], [3.812, 9.323, 8.542], [4.469, 0.241, 0.16], [4.096, 2.639, 9.962], [4.056, 4.488, 7.665], [6.484, 4.806, 8.961], [8.944, 2.534, 9.81], [5.385, 2.736, 4.272], [1.028, 4.574, 2.346], [3.241, 8.367, 0.913], [3.141, 4.17, 4.095], [6.406, 3.684, 6.241], [4.104, 2.973, 1.945], [8.601, 0.594, 8.155], [4.875, 0.681, 8.209], [1.969, 2.036, 0.659], [7.72, 2.842, 4.467], [0.222, 2.659, 4.724], [9.85, 8.235, 4.683], [0.893, 8.717, 2.696], [1.025, 6.705, 0.511], [0.446, 5.873, 4.537], [8.048, 7.881, 6.981], [2.73, 4.585, 0.309]], "Si": [[4.947, 1.285, 9.741], [8.343, 8.942, 10.049], [0.452, 2.883, 6.296], [2.577, 4.644, 7.216], [6.052, 9.789, 5.508], [9.097, 4.071, 10.313], [10.539, 5.267, 7.89], [3.28, 10.611, 4.247], [8.024, 1.257, 9.533], [9.885, 6.724, 4.045], [3.933, 2.905, 3.574], [9.571, 8.139, 7.477], [10.17, 0.27, 7.812], [3.242, 3.053, 0.585], [1.846, 5.498, 1.28]]}}, "structure_relaxed_by_dft": {"cubic_cell_side_angstrom": 10.643, "positions_angstrom": {"Al": [[7.597, 9.935, 1.585], [8.138, 1.039, 4.172], [0.284, 9.506, 4.225], [2.11, 5.543, 4.04], [2.026, 7.951, 10.341], [8.024, 4.386, 3.555], [5.712, 4.78, 7.362], [2.637, 8.117, 2.7], [4.501, 9.562, 1.244], [7.261, 7.06, 5.485], [10.461, 7.922, 1.42], [6.276, 7.64, 7.985]], "B": [[3.089, 8.257, 7.951], [0.424, 10.353, 10.414], [0.977, 1.465, 1.364], [6.393, 3.014, 5.074], [6.73, 5.013, 1.209], [2.91, 7.137, 5.738], [10.428, 4.126, 1.976], [5.776, 5.718, 9.711], [4.758, 10.023, 7.911], [0.148, 1.643, 3.834]], "O": [[1.994, 3.283, 6.516], [10.384, 3.996, 0.608], [9.726, 6.697, 2.433], [6.693, 4.884, 2.564], [7.916, 0.602, 2.561], [4.548, 10.34, 5.191], [2.785, 7.397, 4.418], [9.49, 8.4, 9.046], [0.684, 9.044, 0.084], [6.515, 1.705, 9.694], [3.35, 8.033, 6.632], [9.449, 3.857, 2.814], [8.79, 8.587, 0.931], [5.151, 6.766, 9.063], [0.163, 1.445, 6.941], [6.948, 8.486, 9.382], [3.157, 1.498, 3.884], [8.368, 5.953, 4.568], [5.745, 5.606, 0.462], [10.002, 0.508, 4.176], [0.78, 1.818, 2.657], [0.383, 0.142, 9.134], [3.579, 9.687, 2.873], [6.095, 6.371, 6.613], [10.332, 6.725, 7.22], [6.442, 8.398, 4.753], [0.155, 0.523, 0.83], [1.41, 5.034, 8.282], [7.863, 4.554, 0.555], [1.831, 10.096, 4.802], [8.159, 10.539, 10.463], [10.127, 4.051, 6.823], [7.166, 0.24, 5.367], [2.556, 5.824, 6.02], [6.108, 9.167, 1.595], [2.155, 7.646, 8.672], [2.652, 6.317, 2.396], [5.725, 9.309, 7.147], [9.475, 5.097, 9.122], [10.226, 9.504, 6.908], [3.779, 9.308, 8.518], [4.491, 0.246, 0.141], [4.099, 2.646, 9.905], [4.046, 4.468, 7.673], [6.469, 4.816, 8.936], [8.937, 2.524, 9.779], [5.378, 2.669, 4.25], [1.045, 4.567, 2.367], [3.227, 8.351, 0.894], [3.177, 4.179, 4.076], [6.355, 3.633, 6.236], [4.104, 2.942, 1.927], [8.596, 0.584, 8.11], [4.844, 0.7, 8.144], [1.975, 2.006, 0.628], [7.707, 2.815, 4.471], [0.217, 2.666, 4.704], [9.795, 8.208, 4.659], [0.892, 8.69, 2.693], [1.011, 6.677, 0.498], [0.455, 5.854, 4.541], [8.004, 7.854, 6.943], [2.716, 4.558, 0.299]], "Si": [[4.946, 1.295, 9.677], [8.311, 8.892, 10.014], [0.457, 2.874, 6.272], [2.576, 4.639, 7.202], [6.03, 9.757, 5.496], [9.06, 4.059, 10.302], [10.493, 5.244, 7.88], [3.263, 10.582, 4.237], [8.018, 1.251, 9.484], [9.846, 6.688, 4.037], [3.931, 2.889, 3.557], [9.533, 8.104, 7.434], [10.166, 0.258, 7.768], [3.239, 3.034, 0.567], [1.843, 5.478, 1.266]]}}, "run_times": ["melt and quench on the learned potential PET-MAD-S 1.6 (with VASP's single points, to correct its pressure), 6 runs (97 to 100 atoms): 5,468 to 7,754 s each on 4 vCPUs (AMD EPYC).", "r²SCAN+rVV10 relaxation in VASP, 6 runs (97 to 100 atoms): 265 to 537 s each on 16 vCPUs (AMD EPYC, Intel Xeon).", "r²SCAN response to a field in VASP, 4 runs (97 to 100 atoms): 791 to 2,331 s each on 16 vCPUs (AMD EPYC, Intel Xeon).", "r²SCAN response to a field in VASP (again, by damped steps, as the Born charges had missed their sum rule), 2 runs (97 to 100 atoms): 1,678 to 1,699 s each on 16 vCPUs (AMD EPYC).", "r²SCAN+rVV10 force constants in VASP, 4 runs (97 to 100 atoms): 537 to 809 s each on 16 vCPUs (AMD EPYC, Intel Xeon).", "r²SCAN+rVV10 elastic constants in VASP, 6 runs (97 to 100 atoms): 559 to 1,005 s each on 16 vCPUs (AMD EPYC, Intel Xeon).", "HSE06 levels in VASP, 4 runs (97 to 100 atoms): 124 to 164 s each on 16 vCPUs (AMD EPYC, Intel Xeon).", "r²SCAN optical spectrum in VASP, 4 runs (97 to 100 atoms): 280 to 561 s each on 16 vCPUs (AMD EPYC, Intel Xeon)."]}